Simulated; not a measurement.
{"formula": "Y2Au4Zn", "space_group": "C2/m", "property": "electric field gradients and quadrupole couplings", "method": {"name": "r²SCAN", "program": "dft", "known_error": "These runs use's own PAW data, which differ from the ground state's."}, "notes": ["The gradients are for atoms at rest. Vzz is the tensor's principal value of largest size. A coupling is the size of eQVzz/h, for the isotope's tabulated quadrupole moment Q (Stone, IAEA, INDC(NDS)-0833, 2021). A site's number counts its element's sites in the structure's order.", "Spin–orbit coupling is left out, which can move the gradients at and beside Au. In our tests it moved some heavy elements' by next to nothing, and Bi's in Bi₂Se₃ by over half."], "caution": "Some of these results are doubtful; see the notes after them.", "values": {"sites": {"Y": {"Vzz_1e21_V_per_m2": 5.53, "asymmetry": 0.09}, "Au1": {"Vzz_1e21_V_per_m2": 12.6, "asymmetry": 0.58, "Vzz_axis": "along a", "isotope": "197Au", "quadrupole_coupling_size_MHz": 167, "highest_NQR_line_MHz": 88.2}, "Au2": {"Vzz_1e21_V_per_m2": -9.86, "asymmetry": 0.63, "Vzz_axis": "at 18° to its shortest bond (to Au)", "isotope": "197Au", "quadrupole_coupling_size_MHz": 130, "highest_NQR_line_MHz": 69.4}, "Zn": {"Vzz_1e21_V_per_m2": -8.1, "asymmetry": 0.08, "isotope": "67Zn", "quadrupole_coupling_size_MHz": 23.9, "highest_NQR_line_MHz": 7.16}}}, "structure": {"cell": {"a": 8.635, "b": 5.078, "c": 7.795, "beta": 122.19}, "sites": [["Y", "4i", 0.4359, 0, 0.2165], ["Au", "4i", 0.1776, 0, 0.3838], ["Au", "4i", 0.2189, 0, 0.7686], ["Zn", "2a", 0, 0, 0]], "relaxed_in": "r²SCAN", "starting_structure": "a calculated one from the Alexandria database"}, "ground_state": {"method": "r²SCAN", "program": "dft", "energy_above_hull_meV_per_atom": 88, "magnetic_order": "none"}, "notes_on_the_results": {"notes": ["By Löwdin's projections in the DFT code, Au1's d orbitals hold 9.68 electrons, and dxy + dx²−y² − (dxz + dyz)/2 − dz² is −0.01, with z along the axis of Vzz; Au2's d orbitals hold 9.63 electrons, and dxy + dx²−y² − (dxz + dyz)/2 − dz² is +0.01, with z along the axis of Vzz. These counts move charge from anions to cations, so they compare only between sites with like neighbours, and to about 0.03 electron. A positive imbalance makes Vzz more positive, but uneven p orbitals, which aren't counted, often outweigh it.", "The gradient at Au1 and Au2 is less sure than the known error says. Those of linear gold(I) were 11 to 38% too small, and those of square-planar gold(III) up to 1.9 mm/s off, most of all where the measured one is near zero.", "At Y and Zn, a coarser mesh of k-points may change the gradient by up to a quarter, or by 0.04 × 10²¹ V/m² where it is small."]}, "run_times": {"this_property": ["r²SCAN single point with electric field gradients (7 atoms, 2,816 k-points): 1.7 min on 16 vCPUs (Intel Xeon).", "r²SCAN single point with electric field gradients on a coarser k-mesh as a check (7 atoms, 1,352 k-points): 88 s on 4 vCPUs (Intel Xeon).", "r²SCAN single point (7 atoms, 700 k-points): 17 s on 16 vCPUs (AMD EPYC).", "Together these used 37 vCPU-minutes."]}}